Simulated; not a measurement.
{"formula": "Sc2Ir3Ga5", "space_group": "Cmc2_1", "property": "plasma frequency and Fermi velocity", "method": {"name": "r²SCAN", "program": "The DFT code and BoltzTraP2 26.3.1", "known_error": "In our tests on 28 metals, its plasma frequencies missed the measured ones by 13% in the median and were mostly too high, most of all in the magnets Fe and FeSn, at 1.7 and 2.6 times the measured."}, "notes": ["BoltzTraP2 interpolated the bands from 792 irreducible k-points. The sums over the Fermi surface are at 300 K, without spin–orbit coupling. The plasma frequency is Drude's, unscreened. All electrons are taken to have one mean free path λ, which isn't calculated. Correlations that make electrons heavier are left out."], "values": {"plasma_frequency_eV": 3.04, "rms_fermi_velocity_1e5_m_per_s": 3.71, "resistivity_times_mean_free_path_1e-16_ohm_m2": 21.3, "lowest_plasma_frequency_eV": 1.72, "highest_plasma_frequency_eV": 4.27, "resistivity_times_mean_free_path_along_best_axis_1e-16_ohm_m2": 11.5, "resistivity_times_mean_free_path_along_worst_axis_1e-16_ohm_m2": 64.0}, "structure": {"cell": {"a": 4.188, "b": 23.794, "c": 6.668}, "sites": [["Sc", "4a", 0, 0.0233, 0], ["Sc", "4a", 0, 0.3214, 0.0985], ["Ir", "4a", 0, 0.1097, 0.7511], ["Ir", "4a", 0, 0.2733, 0.615], ["Ir", "4a", 0, 0.4526, 0.779], ["Ga", "4a", 0, 0.0989, 0.3742], ["Ga", "4a", 0, 0.2053, 0.9083], ["Ga", "4a", 0, 0.2088, 0.316], ["Ga", "4a", 0, 0.3766, 0.5134], ["Ga", "4a", 0, 0.4475, 0.1651]], "relaxed_in": "r²SCAN", "starting_structure": "a calculated one from the Alexandria database"}, "ground_state": {"method": "r²SCAN", "program": "dft", "energy_above_hull_meV_per_atom": 50, "magnetic_order": "none"}, "notes_on_the_results": {"notes": ["The plasma frequency is 4.27 eV along a, 2.54 along c and 1.72 along b, with a root mean square of 3.04. On their own k-mesh, these sums have 0.43 states per eV and atom at the Fermi level.", "The resistivity times λ is 11.5 × 10⁻¹⁶ Ω m² along a, 26.3 along c and 64.0 along b, with a harmonic mean of 21.3."]}, "run_times": {"this_property": ["r²SCAN single point with band energies, 7 runs (20 atoms, 144 k-points): from 34 s (bands at 62 k-points) to 6.3 min (bands at 320 k-points) on 16 vCPUs (Intel Xeon), summing to 18 min.", "BoltzTraP2, band interpolation and Boltzmann transport, 4 runs (20 atoms): from 2 s (13 bands, 62 irreducible k-points) to 6 s (12 bands, 792 irreducible k-points) on 4 vCPUs (AMD EPYC), summing to 14 s.", "Together these used 4.8 vCPU-hours."]}}